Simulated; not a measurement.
{"property": "how strain changes a hop's barrier", "host": "zinc-blende ZnTe", "formula": "ZnTe", "defect": "an interstitial Ar", "symbol": "Ar_i", "method": "Plane-wave PAW DFT, in a supercell of 256 sites with one k-point away from Γ, Gaussian smearing of 0.01 eV and no symmetry, at 0 K and without vibrations, dispersion or spin–orbit coupling. The starts are the lowest form and the highest saddle of the lowest path for long-range travel that a search with elastic bands had found in r²SCAN, without strain and with an older build. r²SCAN relaxed the atoms to 0.005 eV/Å without strain, and to 0.01 at each strain of the series. The saddle, to twice those forces, came from a minimum-mode search that tested its curvature and order once but not its ends, and was mostly followed by relaxations across that mode and our own Newton steps along it. HSE06 and PBEsol each moved the atoms again, without strain. Each method has its own lattice and elastic constants, and its cutoff's middle is 450 eV in r²SCAN, 390 eV in HSE06 and 390 eV in PBEsol. Each relaxed cell was searched for lower electronic states. A strained one starts from the unstrained structure and magnetic order, so another form may come lower under strain. Dipoles come from the stress less the perfect supercell's, averaged over the defect's own symmetry.", "known_error": "This kind missed its check against measurements. The main methods missed five measured migration volumes, all small, by 93% of their mean size on average. Only one was in a host with a gap, germanium, where r²SCAN has the right sign but over twice the size. No saddle's anisotropy was checked. A migration volume can depend on the supercell's size, mostly in oxides and Ge. In r²SCAN a larger supercell changed 13 of 77 migration volumes by over 10% and 0.5 Å³, with a median of 19% among those. Ten of them were among the 32 in oxides, and two among the five in Ge.", "definitions": "Strain and stress are positive in tension. The conventional cell's a lies along x and its b in the plane of x and y, and tensors are listed as xx, yy, zz, yz, xz and xy. The elastic dipole is minus the formation energy's slope in the strain, with the atoms' chemical potentials fixed. The relaxation volume is that energy's slope in the pressure, where 1 Å³ is 6.24 meV/GPa. It's the crystal's change of volume at a fixed number of sites. An atom's listed neighbours are only its nearest, and may leave out bonds that are over about a tenth longer. The barrier is the saddle's energy over the lowest form's, which needn't lie beside it, and leaves out the defect's formation. The migration dipole is the saddle's less the mean over the lowest form's orientations, and a positive migration volume means that pressure raises the barrier. Under biaxial strain the crystal is a film on the named plane with a free face, and under uniaxial stress a bar along the named direction with free sides, both by linear elasticity. Slopes are for the printed orientation under each equivalent plane or direction. The series takes at each sign the one that lowers the energy most, as if the defect could turn, and does so for the form and the saddle separately, so it gives the easiest copy of this hop, which needn't be enough for long-range travel. The barrier's slopes hold only while a strain splits the lowest form's orientations by less than kT.", "notes": ["This charge needn't be the stable one at a given Fermi level."], "host_crystal": {"space_group": "F-43m", "a_b_c_Å": {"r²SCAN": [6.114, 6.114, 6.114], "HSE06": [6.146, 6.146, 6.146], "PBEsol": [6.066, 6.066, 6.066]}, "volume_per_atom_Å3": {"r²SCAN": 28.57, "HSE06": 29.02, "PBEsol": 27.9}, "bulk_modulus_GPa": {"r²SCAN": 50, "HSE06": 48, "PBEsol": 50}, "elastic_constants_in_r²SCAN_GPa": {"C11": 72, "C12": 39, "C44": 34}, "band_gap_eV": {"r²SCAN": 1.8, "HSE06": 2.16, "PBEsol": 1.24}, "gap_under_pressure_meV_per_GPa": {"r²SCAN": 101.0, "HSE06": 109.3, "PBEsol": 94.1}}, "lowest_form": {"charge": 0, "net_spin_μB": 0, "structure_in_r²SCAN": {"point_group_within_0.04_Å": "-43m", "in_words": "One Ar lies between the sites, with 4 Zn at 2.80 Å and 6 Te at 3.18 Å.", "nearest_atoms_Å": ["Ar 0.00 0.00 0.00", "Zn 1.62 -1.62 1.62", "Zn -1.62 1.62 1.62", "Zn -1.62 -1.62 -1.62", "Zn 1.62 1.62 -1.62", "Te -3.18 0.00 0.00", "Te 0.00 -3.18 0.00", "Te 3.18 0.00 0.00", "Te 0.00 3.18 0.00", "Te 0.00 0.00 3.18", "Te 0.00 0.00 -3.18"]}, "Bader_charges_and_volumes_in_r²SCAN": "Ar -0.13 e and 18.9 Å³; the perfect host's Te -0.61 e and 40.1 Å³; the perfect host's Zn +0.61 e and 17.0 Å³", "elastic_dipole_eV": {"r²SCAN": [9.3, 9.3, 9.3, 0.0, 0.0, 0.0], "HSE06": [8.7, 8.7, 8.7, 0.0, 0.0, 0.0], "PBEsol": [8.7, 8.7, 8.7, 0.0, 0.0, 0.0]}, "relaxation_volume_Å3": {"r²SCAN": 29.8, "HSE06": 29.3, "PBEsol": 27.8}}, "saddle": {"charge": 0, "net_spin_μB": 0, "structure_in_r²SCAN": {"point_group_within_0.04_Å": "m", "in_words": "One Ar lies between the sites, with 1 Zn at 2.53 Å and 1 Te at 3.03 Å. One Zn lies between the sites, with 1 Ar at 2.53 Å and 3 Te at 2.60 to 2.62 Å. One Te lies between the sites, with 3 Zn at 2.57 to 2.60 Å and 1 Ar at 3.03 Å. A site of Zn, which in the perfect crystal has 4 neighbours at a mean 2.65 Å, is empty, with 2 Te at 2.73 Å and 1 Te at 3.02 Å from its middle. A site of Te, which in the perfect crystal has 4 neighbours at a mean 2.65 Å, is empty, with 3 Zn at 2.76 to 2.82 Å from its middle. The host's other largest moves are Te by 0.48 Å and Zn by 0.40 Å.", "nearest_atoms_Å": ["Zn -1.46 1.46 -1.52", "Ar -0.33 0.33 0.43", "Te 1.70 -1.70 1.40", "Zn 2.48 -2.48 -0.92", "Te 0.77 2.35 -2.53", "Te -2.35 -0.77 -2.53", "Zn -0.61 -2.50 2.27", "Zn 2.50 0.61 2.27", "Te -2.58 2.58 0.56", "Zn -4.04 4.04 -1.04"]}, "Bader_charges_and_volumes_in_r²SCAN": "Ar -0.07 e and 25.7 Å³; Zn +0.65 e and 16.5 Å³; Te -0.61 e and 36.5 Å³", "elastic_dipole_eV": {"r²SCAN": [11.4, 11.4, 9.4, -4.1, 4.1, -7.2], "HSE06": [10.8, 10.8, 9.2, -4.2, 4.2, -6.5], "PBEsol": [10.5, 10.5, 8.9, -3.9, 3.9, -6.1]}, "relaxation_volume_Å3": {"r²SCAN": 34.5, "HSE06": 34.5, "PBEsol": 31.7}}, "hop": {"largest_moves_between_its_ends": "Ar by (3.1, 3.1, 0.0) Å", "barrier_eV": {"r²SCAN": 0.8, "HSE06": 0.73, "PBEsol": 0.65}, "migration_dipole_eV": {"r²SCAN": [2.1, 2.1, 0.1, -4.1, 4.1, -7.2], "HSE06": [2.1, 2.1, 0.5, -4.2, 4.2, -6.5], "PBEsol": [1.7, 1.7, 0.2, -3.9, 3.9, -6.1]}, "migration_volume_Å3": {"r²SCAN": 4.7, "HSE06": 5.2, "PBEsol": 3.8}, "slopes_of_the_barrier": {"meV_per_%_of_biaxial_strain": {"(0 0 1)": {"r²SCAN": -41, "HSE06": -37, "PBEsol": -32}, "(0 1 0), (1 0 0)": {"r²SCAN": 1, "HSE06": -3, "PBEsol": 0}}, "meV_per_%_of_strain_under_uniaxial_stress": {"[1 1 0]": {"r²SCAN": 52, "HSE06": 48, "PBEsol": 46}, "[1 -1 0]": {"r²SCAN": -93, "HSE06": -84, "PBEsol": -78}, "[1 0 -1], [0 1 1]": {"r²SCAN": 42, "HSE06": 41, "PBEsol": 40}, "[0 1 -1], [1 0 1]": {"r²SCAN": -41, "HSE06": -44, "PBEsol": -40}}}, "classical_rates_with_an_assumed_prefactor_of_1e13_per_s": {"at_400_°C": {"log10_of_hops_per_s": {"r²SCAN": 7.0, "HSE06": 7.5, "PBEsol": 8.1}, "factor_at_1_GPa_of_pressure": {"r²SCAN": 0.61, "HSE06": 0.57, "PBEsol": 0.66}, "range_of_the_methods_in_decades": 1.1}}}, "agreement_of_the_methods": "Each of the defect's volumes and slopes has 3 methods. Of the 8 that aren't close to zero, they agree on every sign, and their range is a median 10% of the largest size. With r²SCAN in a supercell of 384 sites with its own shape and k-point, the migration volume is 4.8 Å³ against 4.7, which differs by 0% of the host's volume per atom. Its dipole's components change by up to 0.1 eV and its principal values by 0.1, of at most 12.1. The barrier there is 0.79 eV against 0.80, a change of 1.0%.", "series_in_r²SCAN": {"hydrostatic_pressure": {"volume_change_%": [-1.5, 0.0, 1.5], "pressure_GPa": [0.77, 0.0, -0.72], "lowest_form": {"change_in_formation_energy_meV": [142, 0, -136], "mean_distance_from_Ar_to_its_4_nearest_Zn_Å": [2.789, 2.803, 2.817]}, "saddle": {"change_in_formation_energy_meV": [162, 0, -159], "mean_distance_from_Ar_to_its_1_nearest_Zn_Å": [2.525, 2.528, 2.532]}, "barrier_eV": [0.817, 0.797, 0.774]}, "biaxial_strain_on_(0 0 1)_unless_another_is_named": {"strain_%": [-2.0, -1.0, 0.0, 1.0, 2.0], "stress_GPa": [-1.47, -0.71, 0.0, 0.66, 1.27], "volume_change_per_unit_strain": 0.91, "lowest_form": {"change_in_formation_energy_meV": [185, 89, 0, -81, -155], "mean_distance_from_Ar_to_its_4_nearest_Zn_Å": [2.785, 2.794, 2.803, 2.812, 2.821]}, "saddle": {"plane": ["(0 1 0)", "(0 1 0)", null, "(0 0 1)", "(0 0 1)"], "change_in_formation_energy_meV": [156, 81, 0, -129, -261], "mean_distance_from_Ar_to_its_1_nearest_Zn_Å": [2.541, 2.535, 2.528, 2.548, 2.562]}, "barrier_eV": [0.768, 0.789, 0.797, 0.749, 0.69]}, "uniaxial_stress_along_[1 1 0]_unless_another_is_named": {"strain_%": [-1.0, 0.0, 1.0], "stress_GPa": [-0.69, 0.0, 0.66], "volume_change_per_unit_strain": 0.45, "lowest_form": {"change_in_formation_energy_meV": [42, 0, -42], "mean_distance_from_Ar_to_its_4_nearest_Zn_Å": [2.798, 2.803, 2.807]}, "saddle": {"direction": ["[1 1 0]", null, "[1 -1 0]"], "change_in_formation_energy_meV": [-11, 0, -135], "mean_distance_from_Ar_to_its_1_nearest_Zn_Å": [2.531, 2.528, 2.548]}, "barrier_eV": [0.743, 0.797, 0.704]}}, "run_times": ["r²SCAN relaxation and search for lower states of the perfect supercell, in the DFT code, 2 runs (256 to 384 atoms): 494 to 1,682 s each on 32 vCPUs (AMD EPYC, AMD EPYC 9755).", "r²SCAN relaxation and search for lower states, in the DFT code, 2 runs (257 to 385 atoms): 694 to 1,396 s each on 32 vCPUs (Intel Xeon 6975P-C).", "r²SCAN relaxations and searches for lower states under strain of the perfect supercell, in the DFT code, 5 runs (256 atoms): 1,006 to 2,135 s each on 32 vCPUs (AMD EPYC 9755, Intel Xeon 6975P-C).", "r²SCAN relaxations and searches for lower states under strain, in the DFT code (257 atoms): 4,545 s on 32 vCPUs (AMD EPYC 9755).", "r²SCAN saddle search and search for lower states, in the DFT code, 2 runs (257 to 385 atoms): 1,661 to 2,983 s each on 32 vCPUs (AMD EPYC 9755).", "r²SCAN saddle searches and searches for lower states under strain, in the DFT code (257 atoms): 5,255 s on 32 vCPUs (AMD EPYC 9755).", "HSE06 relaxation and search for lower states of the perfect supercell, in the DFT code (256 atoms): 110 s on one H100.", "HSE06 relaxation and search for lower states, in the DFT code (257 atoms): 111 s on one H100.", "HSE06 saddle search and search for lower states, in the DFT code (257 atoms): 113 s on one H100.", "PBEsol relaxation and search for lower states of the perfect supercell, in the DFT code (256 atoms): 418 s on 32 vCPUs (AMD EPYC 9755).", "PBEsol relaxation and search for lower states, in the DFT code (257 atoms): 391 s on 32 vCPUs (Intel Xeon 6975P-C).", "PBEsol saddle search and search for lower states, in the DFT code (257 atoms): 442 s on 32 vCPUs (Intel Xeon 6975P-C)."]}